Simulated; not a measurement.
{"formula": "RbAl2F7", "space_group": "P2/m", "property": "effective masses", "method": {"name": "r²SCAN without spin–orbit coupling or phonons, as the bare bands' conductivity masses, averaged over each edge's carriers at 300 K", "program": "The DFT code and BoltzTraP2 26.3.1", "known_error": "We have no test on bands as narrow as its holes', whose masses depend strongly on the functional, and whose real carriers often hop as small polarons, while in our tests the electrons' masses of 12 semiconductors were 8% off HSE06's."}, "notes": ["A carrier's mass is the harmonic mean over directions.", "The distance to the next band is the least at one k-point, among the states within 0.1 eV of the edge.", "Coordinates of k are in the reciprocal axes of the conventional cell.", "The remaining notes are on the crystal's structure and ground state.", "The gap of a halide in r²SCAN is typically 25 to 35% too narrow, by our tests."], "structure": {"cell": {"a": 5.811, "b": 3.645, "c": 6.78, "beta": 102.46}, "sites": [["Rb", "1a", 0, 0, 0], ["Al", "2n", 0.3111, 0.5, 0.6073], ["F", "1f", 0, 0.5, 0.5], ["F", "2m", 0.3082, 0, 0.5949], ["F", "2n", 0.2737, 0.5, 0.8511], ["F", "2n", 0.3652, 0.5, 0.3438]], "relaxed_in": "r²SCAN", "starting_structure": "a calculated one from the Alexandria database"}, "values": {"electron_mass_mₑ": 0.56, "electron_masses_by_direction_mₑ": {"at 2° from [101]": 0.53, "along b": 0.56, "at 11° from [10−1]": 0.58}, "electron_density_of_states_mass_mₑ": 0.55, "effective_density_of_conduction_states_at_300_K_per_cm3": 1e+19, "conduction_bottom_at": "Γ", "distance_to_the_next_conduction_band_eV": 2.49, "hole_mass_mₑ": 5.8, "hole_masses_by_direction_mₑ": {"along [101]": 2.5, "along b": 14, "at 8° from [10−1]": 25}, "hole_density_of_states_mass_mₑ": 11, "effective_density_of_valence_states_at_300_K_per_cm3": 8.6e+20, "valence_top_at": "zone-boundary point k = (0.5, 0.5, −0.5)", "distance_to_the_next_valence_band_eV": 0.0}, "ground_state": {"method": "r²SCAN", "program": "dft", "energy_above_hull_meV_per_atom": 42, "magnetic_order": "none"}, "run_times": {"this_property": ["r²SCAN single point with band energies (10 atoms, 72 k-points, bands at 109 k-points): 19 s on 4 vCPUs (Intel Xeon).", "r²SCAN single point with band energies, 4 runs (10 atoms, 72 k-points): from 4 s (bands at 261 k-points) to 15 s (bands at 320 k-points) on 16 vCPUs, summing to 33 s.", "BoltzTraP2, band interpolation and Boltzmann transport (10 atoms, 5 bands, 629 irreducible k-points): 7 s on 4 vCPUs (AMD EPYC).", "Together these used 11 vCPU-minutes."]}}